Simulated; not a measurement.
{"step": "SiCl2F* → SiClF* + Cl*", "face": "C49-TiSi₂(021)", "about": "Part of a network of reactions for the thermal atomic layer deposition of TiSi2 on itself. The slab was cut from the crystal at rev-vdW-DF2's lattice (a = 3.537, b = 13.585, c = 3.572 Å), and is 8.6 Å thick, with its lowest 56% of atoms held and Si outermost. In rev-vdW-DF2 it had the lowest surface energy, by only 0.1%, of 34 endings of 9 low-index faces that aren't polar, each in its smallest cell, at chemical potentials midway between those of the film's equilibria with its two neighbouring solids. In rev-vdW-DF2's tests of this slab with Cl, CO and an adatom, a finer k-mesh than the energies' moved an energy of adsorption by up to 0.010 eV (0.7%), a wider cell (where the site was the same) by 0.01 eV (0.8%), and more held layers by 0.04 eV (3.3%), where the percentages are of those energies' mean size. By rev-vdW-DF2's static energies this ending would take up more Si even at the film's Si-poor limit, so a lone fragment here binds to a face that would probably be partly covered. The solid TiSi2 of a cycle's reactions is the usual form, against which this one's static energy is -0.015 eV an atom in rev-vdW-DF2. The film is taken to be this form of the crystal, though it may grow in another, or be amorphous.", "method": "Plane-wave PAW DFT in our DFT code. rev-vdW-DF2 made the structures and vibrations, from starts that learned potentials proposed, and r²SCAN+rVV10, optB88-vdW and RPBE are single points on those structures. optB88-vdW is close kin to rev-vdW-DF2, so their agreement shows little, and RPBE has no dispersion, so it binds large fragments too weakly. A star marks what is adsorbed. Each fragment is alone in its cell on a clean face, where a film that grows is crowded and rough. Energies are electronic, with no zero-point energy unless they say so. The slab is Ti30Si60, with its lowest 50 atoms held, in a cell of 1.36 nm² by 25 Å, with a dipole correction. Its k-mesh is 2×2 shifted for structures and 3×3 for energies, which are extrapolated from a Gaussian smearing of 0.2 eV. Each energy had a search for lower electronic states. rev-vdW-DF2's also tested for a magnet, and the other methods have spin only where it found one. Wavenumbers are with the slab held still, so by the reduced mass the stretch of a bond to one of its atoms is too low, by up to about half where that atom is much the lighter. Reactants and products are each at their lowest found, and apart, from runs that aren't among those timed here. Atoms count as bonded within 1.22 times the sum of their covalent radii plus 0.1 Å, and hollows of different stacking aren't told apart.", "search": "The learned potential PET-MAD began 18 scans and 40 guesses with the bonds half made, and refined the lowest, which it also tried at 24 other places. Another learned potential climbed from 32 copies of the lowest tops. DFT tried 2 of the lowest paths, and a lower one may exist. Moves between sites and conformers are taken to be faster than the step. One calculator jumped between all these structures, which is the likely cause of any warning on its trajectory's energy.", "known_errors": ["Against 15 barriers of small molecules on Ru, Rh, Ir and NiAl, derived from measurements (three are those of functionals that match molecular beams, one of them RPBE), the mean absolute error was 0.41 eV (46% of the mean size) in rev-vdW-DF2, 0.50 (55%) in r²SCAN+rVV10, 0.35 (39%) in optB88-vdW and 0.16 (18%) in RPBE. On average rev-vdW-DF2 put the 7 from the gas 0.56 eV (77%) too low, the 5 splittings on the surface 0.29 eV (31%) too low and the 3 recombinations 0.28 eV (22%) too high. In rev-vdW-DF2, 29 differences between them of over 0.2 eV (0.87 on average) were 58% off, and 86% had the right sign. So rev-vdW-DF2 missed our pass mark (0.2 eV and 25%, with differences under 50% off and 85% right in sign). RPBE met it. Trends between faces are barely tested. No measured case had a halogen, a precursor or a large ligand, or was on Mo or a silicide.", "A random 162 steps were searched again on PET-MAD alone, about three times as hard and from another seed. In rev-vdW-DF2 its top was over 0.1 eV lower (about 14% of a typical barrier) in 24, and that much higher in 11. Only 10 of the lower ones were converged saddles that lead to the products, and those were at most 0.5 eV lower.", "As a test of the program alone, VASP made r²SCAN+rVV10 single points on the same structures for 1099 steps of smaller fragments without spin. Its barriers differed from our DFT code's by a mean 0.004 eV (0.6% of their mean size), and by at most 0.03."], "outcome": "The top is a saddle that was converged on DFT's forces, with a negative curvature along its mode. DFT relaxations from its two sides gave the structures before and after it. Those could stop at 0.05 eV/Å, so either may be a shelf and no true minimum.", "top_above_the_reactants_eV": {"rev-vdW-DF2": 0.42, "r²SCAN+rVV10": 0.6, "optB88-vdW": 0.52, "RPBE": 0.51, "range": "0.18 eV, 35% of their mean size (0.18 eV without RPBE)"}, "reaction_energy_eV": {"rev-vdW-DF2": -0.57, "r²SCAN+rVV10": -0.61, "optB88-vdW": -0.46, "RPBE": -0.4, "range": "0.21 eV, 41% of their mean size (0.15 eV without RPBE)", "signs": "agree"}, "rates": {"about": "By transition-state theory, at kT/h over the highest in free energy of the top and the two sides, with no tunnelling, diffusion or count of equivalent paths. Where two fragments meet, a constant is per site, and is to be multiplied by both coverages. The adsorbate's atoms vibrate harmonically on a rigid slab, with imaginary modes and those under 50 cm⁻¹ raised to that, which understates the entropy of what is loosely bound.", "°C": [200, 300, 400], "forward": {"rev-vdW-DF2_zero_point_change_to_the_top_eV": -0.03, "rev-vdW-DF2_prefactor_over_the_top_at_300_°C_per_s": "3.7e+12", "log10_rate_constant_per_s": {"rev-vdW-DF2": [8.4, 9.1, 9.7], "r²SCAN+rVV10": [6.5, 7.6, 8.4], "optB88-vdW": [7.4, 8.3, 9.0], "RPBE": [7.4, 8.4, 9.0], "range": [1.9, 1.5, 1.3], "range_without_RPBE": [1.9, 1.5, 1.3]}}, "backward": {"rev-vdW-DF2_zero_point_change_to_the_top_eV": -0.02, "rev-vdW-DF2_prefactor_over_the_top_at_300_°C_per_s": "7.9e+12", "log10_rate_constant_per_s": {"rev-vdW-DF2": [2.6, 4.4, 5.7], "r²SCAN+rVV10": [0.2, 2.5, 4.1], "optB88-vdW": [2.7, 4.5, 5.8], "RPBE": [3.4, 5.0, 6.2], "range": [3.2, 2.5, 2.1], "range_without_RPBE": [2.5, 2.0, 1.7]}}}, "in_rev-vdW-DF2": {"apart": {"SiCl2F*": "Si to 1 Si", "Cl*": "Cl to 1 Si and 1 Ti", "SiClF*": "Si to 2 Si"}, "along_the_path": {"before": {"eV_against_the_top_on_the_structures_mesh": -0.03, "parting_Si2–Cl3_Å": 2.24, "bonded": "Si to 1 Si and 1 Ti; Cl to 1 Si"}, "top": {"eV_against_the_top_on_the_structures_mesh": 0.0, "parting_Si2–Cl3_Å": 2.53, "bonded": "Si to 2 Si and 1 Ti; Cl to 1 Si"}, "after": {"eV_against_the_top_on_the_structures_mesh": -0.09, "parting_Si2–Cl3_Å": 3.29, "bonded": "Si to 2 Si and 1 Ti; Cl to 1 Si"}}, "at_the_top": {"bonds_to_the_slab_Å": {"Si2–Ti(s)": [2.6], "Si2–Si(s)": [2.64, 2.91], "Cl3–Si(s)": [2.28]}, "own_bonds_Å": {"F1–Si2": 1.62, "Si2–Cl3": 2.53, "Si2–Cl4": 2.12}, "bader_charge_e": -0.73, "bader_charges_e": {"F1": -0.86, "Si2": 1.51, "Cl3": -0.67, "Cl4": -0.71}, "work_function_eV": {"clean": 4.95, "with_it": 5.3}, "d_band_centre_of_the_bonded_atoms_when_clean_eV": 1.01, "largest_move_of_a_slab_atom_Å": 0.12, "wavenumbers_cm-1": "83i 48 57 70 114 139 150 191 247 288 460 795", "structure_Å": "F1 0.00 0.00 2.25; Si2 -1.23 -0.54 1.34; Cl3 -0.82 -2.85 2.27; Cl4 -2.83 -0.16 2.67; Ti(s) -1.37 -1.10 -1.19; Si(s) -1.47 1.53 -0.28; Si(s) -3.73 -1.19 0.01; Si(s) -1.11 -3.50 0.10"}}, "run_times": ["a search for a fragment's poses with the learned potential PET-MAD (94 atoms): 467 s on 16 vCPUs (AMD EPYC).", "a search for a step's saddles with the learned potential PET-MAD (94 atoms): 568 s on 16 vCPUs (AMD EPYC).", "rev-vdW-DF2 search for a saddle and its ends in our DFT code, with the learned potential PET-MAD choosing the steps, 2 runs (94 atoms): 156 to 548 s each on 16 vCPUs (AMD EPYC, Intel Xeon).", "rev-vdW-DF2 relaxation of a slab in our DFT code (90 atoms): 52 s on 16 vCPUs (Intel Xeon).", "rev-vdW-DF2 single point on a slab in our DFT code, with a search for lower electronic states, 3 runs (90 to 94 atoms): 31 to 283 s each on 16 vCPUs (AMD EPYC, Intel Xeon).", "r²SCAN+rVV10 single point on a slab in our DFT code, with a search for lower electronic states, 2 runs (90 to 94 atoms): 119 to 149 s each on 16 vCPUs (AMD EPYC).", "optB88-vdW single point on a slab in our DFT code, with a search for lower electronic states, 2 runs (90 to 94 atoms): 33 to 185 s each on 16 vCPUs (AMD EPYC, Intel Xeon).", "RPBE single point on a slab in our DFT code, with a search for lower electronic states, 2 runs (90 to 94 atoms): 31 to 44 s each on 16 vCPUs (AMD EPYC).", "searches for saddles and their ends with a learned potential, and not DFT (94 atoms): 25 s on one shared H100.", "rev-vdW-DF2 force constants of an adsorbate by finite differences in our DFT code (94 atoms): 611 s on 16 vCPUs (AMD EPYC)."]}